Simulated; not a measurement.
{"formula": "C15H11AsOS2", "space_group": "Cc", "property": "electric field gradients and quadrupole couplings", "method": {"name": "r²SCAN+rVV10", "program": "dft", "known_error": "In our tests on 74 crystals, 83 quadrupole couplings of various elements lay typically 10% from the measured ones, and within 25% four times in five, though small ones can be far off."}, "notes": ["The gradients are for atoms at rest. Vzz is the tensor's principal value of largest size. A coupling is the size of eQVzz/h, for the isotope's tabulated quadrupole moment Q (Stone, IAEA, INDC(NDS)-0833, 2021). A site's number counts its element's sites in the structure's order.", "Our tests had no ²H. Where water or a CH₃, NH₃ or NH₄ group turns, a measured coupling is an average, and can be far smaller.", "The remaining notes are on the crystal's structure and ground state.", "In a crystal of molecules, the gap in r²SCAN+rVV10 was typically 35 to 45% narrower than by G₀W₀ in our tests."], "structure": {"cell": {"a": 10.6, "b": 16.283, "c": 8.111, "beta": 100.49}, "sites": [["C", "4a", 0, 0.0217, 0], ["C", "4a", 0.0094, 0.1917, 0.9621], ["C", "4a", 0.05, 0.3405, 0.3659], ["C", "4a", 0.0873, 0.3752, 0.6487], ["C", "4a", 0.0941, 0.0572, 0.9225], ["C", "4a", 0.0984, 0.1424, 0.9036], ["C", "4a", 0.1325, 0.3332, 0.5226], ["C", "4a", 0.1662, 0.3707, 0.8117], ["C", "4a", 0.1924, 0.0721, 0.397], ["C", "4a", 0.2755, 0.3224, 0.8259], ["C", "4a", 0.2883, 0.3652, 0.1002], ["C", "4a", 0.3445, 0.3188, 0.9921], ["C", "4a", 0.4119, 0.4281, 0.5588], ["C", "4a", 0.4153, 0.3431, 0.5404], ["C", "4a", 0.4445, 0.1118, 0.8747], ["H", "4a", 0.0135, 0.2578, 0.9453], ["H", "4a", 0.0664, 0.3123, 0.251], ["H", "4a", 0.1074, 0.104, 0.3299], ["H", "4a", 0.1727, 0.1691, 0.8449], ["H", "4a", 0.2026, 0.0834, 0.5316], ["H", "4a", 0.2771, 0.094, 0.3523], ["H", "4a", 0.3207, 0.375, 0.2329], ["H", "4a", 0.3394, 0.4561, 0.6192], ["H", "4a", 0.3666, 0.0949, 0.7757], ["H", "4a", 0.4318, 0.2839, 0.0322], ["H", "4a", 0.4944, 0.4559, 0.0158], ["As", "4a", 0.2875, 0.2713, 0.6114], ["O", "4a", 0.1854, 0.0139, 0.863], ["S", "4a", 0.1507, 0.4132, 0.0003], ["S", "4a", 0.4433, 0.0775, 0.075]], "relaxed_in": "r²SCAN+rVV10", "starting_structure": "a measured one from the Crystallography Open Database"}, "values": {"sites": {"C1": {"Vzz_1e21_V_per_m2": 2.18, "asymmetry": 0.23}, "C2": {"Vzz_1e21_V_per_m2": 3.0, "asymmetry": 0.05}, "C3": {"Vzz_1e21_V_per_m2": 2.11, "asymmetry": 0.19}, "C4": {"Vzz_1e21_V_per_m2": -1.75, "asymmetry": 0.26}, "C5": {"Vzz_1e21_V_per_m2": -3.65, "asymmetry": 0.05}, "C6": {"Vzz_1e21_V_per_m2": 2.15, "asymmetry": 0.24}, "C7": {"Vzz_1e21_V_per_m2": 1.51, "asymmetry": 0.56}, "C8": {"Vzz_1e21_V_per_m2": -1.77, "asymmetry": 0.24}, "C9": {"Vzz_1e21_V_per_m2": 4.55, "asymmetry": 0.04}, "C10": {"Vzz_1e21_V_per_m2": 1.37, "asymmetry": 0.69}, "C11": {"Vzz_1e21_V_per_m2": -2.28, "asymmetry": 0.43}, "C12": {"Vzz_1e21_V_per_m2": 2.16, "asymmetry": 0.22}, "C13": {"Vzz_1e21_V_per_m2": 3.14, "asymmetry": 0.05}, "C14": {"Vzz_1e21_V_per_m2": -1.8, "asymmetry": 0.73}, "C15": {"Vzz_1e21_V_per_m2": -2.33, "asymmetry": 0.4}, "H1": {"Vzz_1e21_V_per_m2": 2.84, "asymmetry": 0.06, "isotope": "2H", "quadrupole_coupling_size_MHz": 0.196, "highest_NQR_line_MHz": 0.15}, "H2": {"Vzz_1e21_V_per_m2": 2.92, "asymmetry": 0.06, "isotope": "2H", "quadrupole_coupling_size_MHz": 0.202, "highest_NQR_line_MHz": 0.154}, "H3": {"Vzz_1e21_V_per_m2": 2.66, "asymmetry": 0.08, "isotope": "2H", "quadrupole_coupling_size_MHz": 0.184, "highest_NQR_line_MHz": 0.142}, "H4": {"Vzz_1e21_V_per_m2": 2.89, "asymmetry": 0.07, "isotope": "2H", "quadrupole_coupling_size_MHz": 0.2, "highest_NQR_line_MHz": 0.154}, "H5": {"Vzz_1e21_V_per_m2": 2.7, "asymmetry": 0.07, "isotope": "2H", "quadrupole_coupling_size_MHz": 0.187, "highest_NQR_line_MHz": 0.143}, "H6": {"Vzz_1e21_V_per_m2": 2.79, "asymmetry": 0.09, "isotope": "2H", "quadrupole_coupling_size_MHz": 0.193, "highest_NQR_line_MHz": 0.149}, "H7": {"Vzz_1e21_V_per_m2": 2.91, "asymmetry": 0.09, "isotope": "2H", "quadrupole_coupling_size_MHz": 0.201, "highest_NQR_line_MHz": 0.155}, "H8": {"Vzz_1e21_V_per_m2": 2.85, "asymmetry": 0.07, "isotope": "2H", "quadrupole_coupling_size_MHz": 0.197, "highest_NQR_line_MHz": 0.151}, "H9": {"Vzz_1e21_V_per_m2": 3.0, "asymmetry": 0.07, "isotope": "2H", "quadrupole_coupling_size_MHz": 0.207, "highest_NQR_line_MHz": 0.159}, "H10": {"Vzz_1e21_V_per_m2": 2.9, "asymmetry": 0.05, "isotope": "2H", "quadrupole_coupling_size_MHz": 0.2, "highest_NQR_line_MHz": 0.153}, "H11": {"Vzz_1e21_V_per_m2": 2.89, "asymmetry": 0.08, "isotope": "2H", "quadrupole_coupling_size_MHz": 0.2, "highest_NQR_line_MHz": 0.154}, "As": {"Vzz_1e21_V_per_m2": -25.5, "asymmetry": 0.24, "Vzz_axis": "at 57° to its shortest bond (to C)", "isotope": "75As", "quadrupole_coupling_size_MHz": 191, "highest_NQR_line_MHz": 96.6}, "O": {"Vzz_1e21_V_per_m2": 17.2, "asymmetry": 0.7, "isotope": "17O", "quadrupole_coupling_size_MHz": 10.6, "highest_NQR_line_MHz": 2.95}, "S1": {"Vzz_1e21_V_per_m2": 16.3, "asymmetry": 0.56, "isotope": "33S", "quadrupole_coupling_size_MHz": 27.4, "highest_NQR_line_MHz": 14.4}, "S2": {"Vzz_1e21_V_per_m2": 16.5, "asymmetry": 0.57, "isotope": "33S", "quadrupole_coupling_size_MHz": 27.6, "highest_NQR_line_MHz": 14.5}}}, "ground_state": {"method": "r²SCAN+rVV10", "program": "dft", "energy_above_hull_meV_per_atom": 260, "magnetic_order": "none"}, "notes_on_the_results": {"notes": ["By Löwdin's projections, As's p orbital along the axis of Vzz holds 1.31 electrons, and the two across it 0.80 each on average. These counts move charge from anions to cations, so they compare only between sites with like neighbours, and to about 0.03 electron. In our tests such counts followed large changes of a gradient, but not always those of about 10%."]}, "run_times": {"this_property": ["r²SCAN+rVV10 single point with electric field gradients (60 atoms, 75 k-points): 69 s on 16 vCPUs (Intel Xeon).", "r²SCAN+rVV10 single point (60 atoms, 75 k-points): 49 s on 16 vCPUs (AMD EPYC).", "Together these used 31 vCPU-minutes."]}}